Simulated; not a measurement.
{"formula": "Ba2Ag2CuZnF14", "space_group": "C2/c", "property": "band gap and magnetic moments under pressure", "method": {"name": "r²SCAN, from cells of slightly less and more volume with the shape and atoms relaxed, at 0 K", "program": "dft", "known_error": "In our tests of r²SCAN on nine mostly stiff crystals without moments, the gap's dE/d ln V was on average 1.0 eV from the measured one and its dE/dP 7 meV per GPa, though a soft crystal's error per GPa can be many times that, and those tests say nothing of a magnet's slopes."}, "notes": ["The remaining notes are on the crystal's structure and ground state.", "r²SCAN can choose the wrong magnetic order, or give one to a crystal that really has none."], "caution": "Some of these results are doubtful; see the notes after them.", "values": {"gap_slope_with_pressure_meV_per_GPa": -7.4, "gap_slope_with_log_volume_eV": 0.46, "least_direct_gap_slope_with_log_volume_eV": 0.46, "log_moment_slope_with_log_volume": 0.04, "hydrostatic_bulk_modulus_GPa": 61.6}, "structure": {"cell": {"a": 13.837, "b": 5.232, "c": 15.014, "beta": 89.96}, "sites": [["Ag", "8f", 0.1125, 0.4803, 0.373], ["Ba", "8f", 0.1894, 0.4314, 0.1208], ["Cu", "4a", 0, 0, 0], ["Zn", "4e", 0, 0.945, 0.25], ["F", "8f", 0.019, 0.3685, 0.6692], ["F", "8f", 0.0411, 0.0931, 0.1156], ["F", "8f", 0.0725, 0.3066, 0.497], ["F", "8f", 0.1121, 0.1678, 0.2769], ["F", "8f", 0.1181, 0.1804, 0.9569], ["F", "8f", 0.1797, 0.3115, 0.7727], ["F", "8f", 0.2494, 0.0829, 0.5804]], "relaxed_in": "r²SCAN", "starting_structure": "a calculated one from the Materials Project"}, "ground_state": {"method": "r²SCAN", "program": "dft", "energy_above_hull_meV_per_atom": 57, "band_gap_eV": 0.16, "magnetic_order": "antiferromagnetic"}, "notes_on_the_results": {"notes": ["With 1% less and more volume (steps of 0.01 in ln V), and the shape and atoms relaxed, in the same magnetic order, the pressure changes by +0.64 and −0.59 GPa, which is a bulk modulus of 61.6 GPa. Each 1% of volume changes a by 0.44%, b by 0.15% and c by 0.41%, and the angles too.", "The r²SCAN gap changes by −4 meV when squeezed and by +5 meV when stretched, so dE/d ln V is 0.46 eV and dE/dP is −7.4 meV per GPa.", "The gap stays direct, so the least direct gap has nearly the same slope.", "The integral of the spin density's size, which is 0.25 μB per atom, changes by −0.04% when squeezed and by +0.04% when stretched, so d ln m/d ln V is 0.04.", "A slope of under 1 eV in the volume is within the method's error, so even its sign is unsure.", "The remaining notes are on the crystal's structure and ground state.", "The crystal's relaxation moved far from the starting structure.", "Without a U, the gap in r²SCAN of a compound with moments on an open d shell can be several times too narrow."]}, "run_times": {"this_property": ["r²SCAN relaxation in a fixed cell, 9 runs (80 atoms, 40 k-points, spin-polarised): from 4.8 min (1 step) to 15 min (5 steps) on 16 vCPUs, summing to 82 min.", "r²SCAN single point with band energies, 3 runs (80 atoms, 40 k-points, bands at 109 k-points, spin-polarised): 4.5 to 7.1 min each on 16 vCPUs (Intel Xeon), summing to 18 min.", "Together these used 27 vCPU-hours."]}}